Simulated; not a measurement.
{"formula": "SmZn", "space_group": "Pm-3m", "property": "magnetic moments under pressure", "method": {"name": "r²SCAN, from cells of slightly less and more volume with the shape and atoms relaxed, at 0 K", "program": "our DFT code", "known_error": "In our tests of r²SCAN on three strongly magnetic metals, the net moment's fall with pressure was within 12% of the measured one in two of them, but three times too small in YFe₂, and in 29 crystals whose d ln m/d ln V was 1 or more, another meta-GGA found no magnetic order in half, and typically differed by a factor of two in the rest; none of those tests used our PAW files with 4f in the core."}, "notes": ["The remaining notes are on the crystal's structure and ground state.", "Sm is calculated as trivalent, with its 4f electrons held in the core, so their moment and levels are left out. Its PAW file is pslibrary's, regenerated with an added f projector that was set by agreement with VASP."], "caution": "The crystal's structure or ground state is in some doubt; see the notes after the results.", "values": {"log_moment_slope_with_log_volume": null, "hydrostatic_bulk_modulus_GPa": 56.6}, "structure": {"cell": {"a": 3.619}, "sites": [["Sm", "1a", 0, 0, 0], ["Zn", "1b", 0.5, 0.5, 0.5]], "relaxed_in": "r²SCAN", "starting_structure": "a measured one from the Crystallography Open Database"}, "ground_state": {"method": "r²SCAN", "program": "our DFT code", "energy_above_hull_meV_per_atom": 0, "magnetic_order_without_4f_moments": "ferromagnetic", "kind_of_order_is_decided_in_this_method": false}, "notes_on_the_results": {"notes": ["With 2% less and more volume (steps of 0.02 in ln V), and the shape and atoms relaxed, in the same magnetic order, the pressure changes by +1.17 and −1.09 GPa, which is a bulk modulus of 56.6 GPa.", "The moments are lost when squeezed, so no slope is given. From the squeezed cell to the stretched one, the integral of the spin density's size is 0.000, 0.103 and 0.143 μB per atom.", "The remaining notes are on the crystal's structure and ground state.", "The magnetic order is undecided, since the lowest states are too close to rank with confidence. DFT often gives a metal weak moments, outside its 4f shells, that the real one lacks, so this one's may not be real."]}, "run_times": {"this_property": ["Our DFT code, r²SCAN relaxation in a fixed cell, 4 runs (2 atoms, 4,394 k-points, spin-polarised, 1 step): 13 to 20 s each on 4 vCPUs (AMD EPYC), summing to 68 s."]}}